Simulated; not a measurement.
{"formula": "Y3Mg2AgAu2In", "space_group": "Amm2", "property": "optical response and colour of a metal", "method": {"name": "r²SCAN", "program": "dft", "known_error": "In our tests on 21 metals, its reflectance near 633 nm missed the measured one by 4 percentage points in the median, but by 19 to 28 in copper, TiN and AuAl₂, and in an earlier test by 38 in VN."}, "notes": ["The spectrum is that of independent particles, without local fields or spin–orbit coupling. The free electrons' damping isn't calculated, but taken as 0.1 eV. The transitions between bands are smeared by 0.1 eV, and their lifetimes, which would smooth peaks and dips, are left out.", "A reflectance is a flat surface's at normal incidence, and the colour is that of its mirror reflection in daylight. They and ε are means over polarisations. The film is free-standing and has that mean ε, and the sunlight is AM1.5G. The sphere is far smaller than the wavelength, and a value for a range is a mean over photon energy.", "r²SCAN puts the filled d bands of Au too high, so any transitions from them begin too low, in a true metal by some tenths of an eV.", "The lowest plasmon is taken as the first energy at which ε₁ rises through zero with an ε₂ under 2, or under 5 if that zero is sharp. The strongest peak of energy loss can lie far higher. Over 8 eV ε₁ often grazes zero, so the plasmon can be many eV wide, and another zero could have counted. Its energy hasn't been tested against measurement."], "values": {"unscreened_plasma_energy_of_free_electrons_eV": 3.73, "least_unscreened_plasma_energy_over_polarisations_eV": 2.82, "polarisation_of_plasmon_and_onset": "along a", "lowest_plasmon_eV": 12.09, "interband_onset_eV": null, "reflectance_percent": {"450 nm": 53, "550 nm": 58, "633 nm": 61, "650 nm": 61}, "permittivity_at_633_nm": {"ε1": -5.6, "ε2": 20}, "interband_ε2": {"0.5 eV": 44, "0.75 eV": 36, "1 eV": 31, "1.25 eV": 29, "1.5 eV": 23, "2 eV": 19, "3 eV": 8.7, "5 eV": 6.2}, "plasmonic_quality_−ε1/ε2_at_633_nm": 0.28, "colour_CIELAB": {"L*": 81, "a*": -1, "b*": 5, "C*": 5}, "sunlight_absorbed_by_an_opaque_piece_percent": 39, "daylight_through_a_10_nm_film_percent": 26, "width_of_hyperbolic_range_eV": 0.0, "absorption_of_a_small_sphere_in_water_um2_per_um3": {"400 to 700 nm": 21, "700 to 1350 nm": 5.4}, "mean_interband_ε2_from_800_to_2500_nm": 31}, "structure": {"cell": {"a": 3.994, "b": 13.287, "c": 7.742}, "sites": [["Y", "2a", 0, 0, 0], ["Y", "4d", 0, 0.2051, 0.3719], ["Mg", "4e", 0.5, 0.125, 0.7066], ["Ag", "2a", 0, 0, 0.5902], ["Au", "4e", 0.5, 0.1699, 0.0745], ["In", "2b", 0.5, 0, 0.3303]], "relaxed_in": "r²SCAN", "starting_structure": "a calculated one from the Open Quantum Materials Database"}, "ground_state": {"method": "r²SCAN", "program": "dft", "energy_above_hull_meV_per_atom": 0, "magnetic_order": "none"}, "notes_on_the_results": {"notes": ["The free electrons' plasma energy is 3.73 eV (5.1 along a, 2.8 along b and 2.8 along c). The plasmon is given for light polarised along a, where the crystal conducts best. That polarisation's ε₁ first rises through zero at 4.37 eV, but with an ε₂ of 5.5 that is too damped to count as a plasmon. The lowest zero that is sharp, or has little loss, is the plasmon at 12.09 eV.", "Up to 8 eV, the mean ε₂ of the transitions between bands has a local peak of 5.0 at 6.6 eV. For light polarised along a, the ε₂ of the transitions between bands is already over 1 at 0.3 eV, the lowest energy that is looked at, so no onset is given. A clear window, in which it stays under 1 just above the plasmon, is looked for only where the plasmon lies under 5 eV.", "At 633 nm, depending on the polarisation, it reflects 62% along a, 58% along b and 62% along c, a contrast of 5 points by the unrounded values.", "The absorption of a small sphere of it in water has no strong, clear peak between 0.5 and 5 eV, but rises to 71 μm² per μm³ by 5 eV. The sphere's plasmon needs ε₁ near −3.5 and a small ε₂.", "From 0.66 eV to 1.35 eV, ε₁ is negative for one polarisation and positive for another, and that is the widest of several such stretches. But to count as hyperbolic it has to be larger in size than ε₂ in both, and no such range is 0.05 eV wide. Within that stretch it comes nearest at 0.80 eV, where ε is −36 + 28i along a, 7.8 + 39i along b and −2.8 + 48i along c."]}, "run_times": {"this_property": ["r²SCAN single point with independent-particle optics (9 atoms, 324 k-points, 137 bands, k·p interpolation between the k-points): 2.2 min on 4 vCPUs (AMD EPYC)."]}}